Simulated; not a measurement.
{"title": "an adsorbed Nb atom taking F from the terrace, and leaving as NbF, on Nb(110) with 1 F on the cell's terrace", "sort": "a metal adatom's uptake of a ligand, and its desorption", "process": "chemical etching, by neutral molecules or atoms in a vacuum, with no ions, light or solvent", "equation": "*Nb + *F → NbF(g)", "notation": "A star marks an atom or group that is bound to the metal, and (g) one molecule in the gas. The adatom is written with every ligand that touches it, whether or not that also touches the terrace.", "surface": "Nb(110), with one Nb adatom as *Nb, and 1 further F on the terrace in each cell (0.8 per nm²). A learned potential relaxed 240 arrangements, and DFT 3 of the lowest that have just those ligands on the adatom, a further F near it and a whole terrace. The lowest that kept those ligands and the terrace in DFT is used, and another form may be lower.", "series": [{"series": "A metal's adatom takes a ligand from the terrace and desorbs (the element that it takes: F; the atoms of that element that it already has: 0; its other ligands, which are O atoms: 0; the atoms of that element on the cell's terrace: 1)", "what_changes": "the metal and its face", "here": "Nb on Nb(110)"}, {"series": "A metal's adatom takes a ligand from the terrace and desorbs (the metal and its face: Nb on Nb(110); the atoms of that element that it already has: 0; its other ligands, which are O atoms: 0; the atoms of that element on the cell's terrace: 1)", "what_changes": "the element that it takes", "here": "F"}, {"series": "A metal's adatom takes a ligand from the terrace and desorbs (the metal and its face: Nb on Nb(110); the element that it takes: F; its other ligands, which are O atoms: 0; the atoms of that element on the cell's terrace: 1)", "what_changes": "the atoms of that element that it already has", "here": 0}, {"series": "A metal's adatom takes a ligand from the terrace and desorbs (the metal and its face: Nb on Nb(110); the element that it takes: F; the atoms of that element that it already has: 0; the atoms of that element on the cell's terrace: 1)", "what_changes": "its other ligands, which are O atoms", "here": 0}], "method": {"slab": "The slab was cut from the bulk crystal, with 4 atomic layers. The lowest 2 are held at the bulk's places. For this record DFT relaxed all but the 32 held atoms of the slab's 66 (Nb₆₅F), in a periodic cell of 11.41 by 11.41 Å at 109° (1.23 nm²) that is 22.5 Å high.", "dft": "Plane-wave PAW DFT, with a cutoff of 570 eV (around which the plane waves fade out), a 3×3 mesh of k-points centred on Γ, Gaussian smearing of 0.2 eV and a dipole correction. Each gas is one molecule in a box, at the same cutoff. Structures were converged on r²SCAN+rVV10's own forces, to 0.03 eV/Å unless a doubt says otherwise, by our optimiser, in which a learned potential only chooses the next point. Each energy is then a single point with a search for lower electronic states, magnetic ones included. The values in rev-vdW-DF2 and RPBE are such single points on r²SCAN+rVV10's structures, and not those methods' own minima or saddles. RPBE has no dispersion term, so can put a state that dispersion binds, as it does a large adsorbed molecule, far too high.", "search": "Paths were searched with the potential PET-MAD (PET-MAD-S 1.6, learned from r²SCAN without spin), with D3(BJ) added. From 2 choices of reacting atoms it relaxed 97 poses with the bonds half made, tried to climb from 6 of them to saddles, and drove the bonds from 10 other starts, and found 13 paths, repeats included. The choices were of these sorts: with F pulled along the terrace; with F pulled off the terrace. 6 of the lowest paths were then tried in DFT. The record gives the lowest, preferring those without side reactions. Each saddle has a negative curvature in DFT, and was followed down on both sides. A lower path, or another reaction altogether, may exist. Beside those counts, a second search from 26 new starts, with another learned potential, offered DFT two further paths. The path that is given came from it. The path leaves out a move of over 1 Å on the terrace. So a learned potential tried 103 hops, turns and uptakes, in search of a whole route, with any minima that the terrace's symmetry or an exchange of like atoms relates taken as one. DFT sized 1 route, by a few steps of relaxation at new minima, and across the proposed modes of new saddles.", "zero_point_terms": "They are harmonic, from the vibrations of 8 atoms at and around the reacting bonds, with all the others held.", "warnings": "The optimiser's points go through the program's interface for dynamics, which can warn of a trajectory's energy whenever the search jumps to an unrelated structure. A real change of electronic state at a given structure shows against its single point, and is then listed as a doubt."}, "known_errors": ["This sort of step hasn't been checked against measurements. In a related check of 14 measured bonds of H, O, Cl and I atoms to metals, r²SCAN+rVV10 overbound by a mean 12% (28% in the four with a halogen), where RPBE erred by 5%.", "In 25 such steps whose site and path were searched again, from other seeds and harder, the barrier moved by a mean 0.09 eV (16%). It fell by 0.1 to 0.2 eV in four, and rose by 0.1 to 0.5 eV in six. ", "Energies are electronic ones, extrapolated to no smearing, with no zero-point, thermal or entropy terms and no spin–orbit coupling. They hold for this slab and coverage, and the slab's size wasn't varied for this case.", "The adatom stands for one that a step edge, an ion or earlier etching has supplied, and the cost of making it isn't included. Real metals often etch through a thicker reacted layer, or as dimers and trimers, which weren't calculated."], "doubts": ["The leaving molecule has an open shell, for which semilocal DFT without spin–orbit coupling is less sure. That bears only on the energies to the gas."], "reacting_bonds": {"mechanism_searched": "The adatom binds one more F, which may also stay bound to the terrace. The path ends at the adsorbed NbF, if that has a minimum, and the desorption is then given only as an energy.", "bonds_to_form": ["Nb65–F66"], "bonds_free_to_break_or_stay": ["Nb53–F66", "Nb52–F66"]}, "outcome": "One saddle was found on the path. The step's largest rise is from the surface before the step to the products apart. The barrier counts from before a move of 3.3 Å to the path's start, whose own saddle wasn't located. At the path's end the new ligand is on 2 terrace atoms.", "values": [{"quantity": "barrier", "definition": "The energy of the saddle less that of the surface before the step. The path itself starts 0.10 eV above the latter, and no saddle between those two was converged.", "eV": {"r²SCAN+rVV10": 0.52, "rev-vdW-DF2": 0.48, "RPBE": 0.51}, "agreement": "The slab's 2 methods with dispersion span 0.04 eV, or 8% of r²SCAN+rVV10's value.", "zero_point_term_to_add_eV": {"r²SCAN+rVV10": -0.02}}, {"quantity": "reverse barrier", "definition": "The energy of the saddle less that of the path's end.", "eV": {"r²SCAN+rVV10": 0.04, "rev-vdW-DF2": 0.04, "RPBE": 0.08}, "agreement": "The slab's 2 methods with dispersion span 0.00 eV.", "zero_point_term_to_add_eV": {"r²SCAN+rVV10": -0.01}}, {"quantity": "largest rise", "definition": "Each method's own largest rise from one state to a later one, between the reactants and the products, among the states that it calculated. In r²SCAN+rVV10 it's from the surface before the step to the products apart.", "eV": {"r²SCAN+rVV10": 5.36, "rev-vdW-DF2": 5.47, "RPBE": 4.41}, "agreement": "The slab's 2 methods with dispersion span 0.11 eV, or 2% of r²SCAN+rVV10's value.", "zero_point_term_to_add_eV": {"r²SCAN+rVV10": -0.05}}, {"quantity": "reaction energy", "definition": "The energy of the products apart less that of the surface before the step. It's negative where the step releases energy. The surface after was relaxed from this path's end, and may not be in its lowest form.", "eV": {"r²SCAN+rVV10": 5.36, "rev-vdW-DF2": 5.47, "RPBE": 4.41}, "agreement": "The slab's 2 methods with dispersion agree on the sign, and span 0.11 eV, or 2% of r²SCAN+rVV10's value. RPBE, without dispersion, has the same sign as r²SCAN+rVV10.", "zero_point_term_to_add_eV": {"r²SCAN+rVV10": -0.05}}, {"quantity": "reaction energy before anything leaves", "definition": "The energy of the path's end less that of the surface before the step. The path's end may not be the adsorbed product's lowest form.", "eV": {"r²SCAN+rVV10": 0.48, "rev-vdW-DF2": 0.44, "RPBE": 0.43}, "agreement": "The slab's 2 methods with dispersion agree on the sign, and span 0.04 eV, or 8% of r²SCAN+rVV10's value. RPBE, without dispersion, has the same sign as r²SCAN+rVV10.", "zero_point_term_to_add_eV": {"r²SCAN+rVV10": -0.01}}, {"quantity": "desorption energy of what leaves", "definition": "The energy of the products apart less that of the path's end. It includes the surface's relaxation afterwards, and no barrier to it was searched for. The path's end may not be the adsorbed product's lowest form.", "eV": {"r²SCAN+rVV10": 4.89, "rev-vdW-DF2": 5.03, "RPBE": 3.98}, "agreement": "The slab's 2 methods with dispersion agree on the sign, and span 0.14 eV, or 3% of r²SCAN+rVV10's value. RPBE, without dispersion, has the same sign as r²SCAN+rVV10.", "zero_point_term_to_add_eV": {"r²SCAN+rVV10": -0.04}}, {"quantity": "reaction energy to the lowest adsorbed product found", "definition": "The energy of the lowest adsorbed product of a separate search, to which no path was calculated, less that of the surface before the step. In it the adatom is on 4 terrace atoms, and has F at 2.04 Å (on 1 terrace atom).", "eV": {"r²SCAN+rVV10": 0.3, "rev-vdW-DF2": 0.14, "RPBE": 0.05}, "agreement": "The slab's 2 methods with dispersion agree on the sign, and span 0.16 eV, or 53% of r²SCAN+rVV10's value. RPBE, without dispersion, has the same sign as r²SCAN+rVV10."}, {"quantity": "desorption energy from the lowest adsorbed product found", "definition": "The energy of the products apart less that of this adsorbed product. No barrier to it was searched for.", "eV": {"r²SCAN+rVV10": 5.07, "rev-vdW-DF2": 5.33, "RPBE": 4.36}, "agreement": "The slab's 2 methods with dispersion agree on the sign, and span 0.26 eV, or 5% of r²SCAN+rVV10's value. RPBE, without dispersion, has the same sign as r²SCAN+rVV10."}], "rate_constants": {"about": "log₁₀ of rates in s⁻¹ over one saddle at one site, by harmonic transition-state theory. Each takes its method's energies, and r²SCAN+rVV10's quantum vibrations of the atoms that the zero-point terms cover, with those under 50 cm⁻¹ raised to that. The spread is that of the methods with dispersion. It isn't the whole error, since tunnelling, other paths, anharmonic motion and the other atoms' entropy are left out. None is given where a barrier is too low for the theory, or from a molecule that the method binds by under 3kT. They haven't been checked against measurements, and aren't rates of growth or etching.", "tables": [{"of": "From the surface before the step over the saddle. The products lie above this saddle, so the whole step can be far slower.", "rates": [{"celsius": 25, "log10_per_second": {"r²SCAN+rVV10": 4.2, "rev-vdW-DF2": 4.9, "RPBE": 4.5}, "spread_in_decades": 0.7}, {"celsius": 250, "log10_per_second": {"r²SCAN+rVV10": 8.0, "rev-vdW-DF2": 8.4, "RPBE": 8.1}, "spread_in_decades": 0.4}, {"celsius": 600, "log10_per_second": {"r²SCAN+rVV10": 10.0, "rev-vdW-DF2": 10.2, "RPBE": 10.1}, "spread_in_decades": 0.2}]}]}, "notes": ["In rev-vdW-DF2 the atoms' moments differ much from r²SCAN+rVV10's in the surface before the step, the saddle and the path's end.", "In RPBE the atoms' moments differ much from r²SCAN+rVV10's in the saddle and the path's end."], "states": {"about": "All of these are r²SCAN+rVV10's, unless a key names another method. An atom's number is its place in the cell, and a bonded neighbour is any atom within about 1.3 times the sum of the covalent radii, which at a saddle can be a mere contact. Energies count from the surface before the step, with any arriving gas far away. An imaginary wavenumber is from DFT's curvature along a direction that the optimiser's model gave, so its size is a lower limit. Atoms' moments are Hirshfeld's. Where a molecule has no bound empty level, its LUMO is a state of its box. A d band's centre is taken from 10 eV below the Fermi level to 5 eV above. The dipole is the whole cell's, and is positive where its positive end is on top.", "in_order": [{"state": "the surface before the step", "is": "a minimum", "energy_eV": 0.0, "lengths_Å": {"Nb65–F66": 4.27, "Nb53–F66": 2.22, "Nb52–F66": 2.22}, "bonded_neighbours_Å": {"Nb52": "F66 2.22, 10 Nb at 2.71 to 3.35", "Nb53": "F66 2.22, 10 Nb at 2.72 to 3.35", "Nb65": "Nb50 2.53, Nb61 2.53, Nb49 2.90, Nb62 2.91", "F66": "Nb53 2.22, Nb52 2.22, Nb49 2.26"}, "bader_charges_e": {"Nb52": 0.15, "Nb53": 0.15, "Nb65": -0.1, "F66": -0.8}, "moments_muB": {"cell": 0.8, "Nb52": -0.02, "Nb53": -0.02, "Nb65": 1.01, "F66": 0.0}, "work_function_eV": 4.19, "d_band_centres_from_the_fermi_level_eV": {"Nb52": 0.68, "Nb53": 0.68, "Nb65": 0.64}, "dipole_e_Å": 0.35}, {"state": "the path's start", "is": "a minimum", "energy_eV": 0.1, "lengths_Å": {"Nb65–F66": 5.11, "Nb53–F66": 2.25, "Nb52–F66": 2.21}, "other_bonds_since_the_reactants": "Nb57–Nb65, Nb60–Nb65 and Nb64–Nb65 formed, and Nb49–Nb65, Nb50–Nb65 and Nb62–Nb65 parted"}, {"state": "the saddle", "is": "a saddle", "energy_eV": 0.52, "lengths_Å": {"Nb65–F66": 2.45, "Nb53–F66": 2.44, "Nb52–F66": 2.27}, "angles_deg": {"Nb53–F66–Nb65": 142, "Nb52–F66–Nb65": 84}, "imaginary_wavenumber_per_cm": 77, "bonded_neighbours_Å": {"Nb52": "F66 2.27, 11 Nb at 2.81 to 3.41", "Nb53": "F66 2.44, 10 Nb at 2.72 to 3.30", "Nb65": "F66 2.45, Nb64 2.48, Nb49 2.58, Nb61 2.82, Nb52 3.16", "F66": "Nb52 2.27, Nb49 2.32, Nb53 2.44, Nb65 2.45"}, "bader_charges_e": {"Nb52": 0.21, "Nb53": 0.06, "Nb65": 0.1, "F66": -0.82}, "moments_muB": {"cell": 0.83, "Nb52": -0.03, "Nb53": -0.02, "Nb65": 1.04, "F66": 0.02}, "work_function_eV": 4.22, "dipole_e_Å": 0.34, "other_bonds_since_the_reactants": "Nb64–Nb65 formed, and Nb50–Nb65 and Nb62–Nb65 parted"}, {"state": "the path's end", "is": "a minimum", "energy_eV": 0.48, "lengths_Å": {"Nb65–F66": 2.15, "Nb53–F66": 3.17, "Nb52–F66": 2.25}, "bonded_neighbours_Å": {"Nb52": "F66 2.25, 11 Nb at 2.83 to 3.42", "Nb53": "10 Nb at 2.66 to 3.38", "Nb65": "F66 2.15, Nb64 2.43, Nb49 2.72, Nb61 2.82, Nb52 3.21", "F66": "Nb65 2.15, Nb52 2.25, Nb49 2.38"}, "bader_charges_e": {"Nb52": 0.23, "Nb53": -0.08, "Nb65": 0.27, "F66": -0.8}, "moments_muB": {"cell": 0.88, "Nb52": -0.04, "Nb53": -0.02, "Nb65": 1.05, "F66": 0.03}, "work_function_eV": 4.24, "dipole_e_Å": 0.32, "other_bonds_since_the_reactants": "Nb52–Nb65 and Nb64–Nb65 formed, and Nb50–Nb65 and Nb62–Nb65 parted"}, {"state": "the surface after the step", "is": "a minimum", "bonded_neighbours_Å": {"Nb52": "10 Nb at 2.77 to 3.30", "Nb53": "10 Nb at 2.77 to 3.30"}, "bader_charges_e": {"Nb52": -0.11, "Nb53": -0.11}, "work_function_eV": 4.67, "dipole_e_Å": 0.04}, {"state": "the leaving gas", "is": "a molecule of NbF", "lengths_Å": {"Nb65–F66": 1.88}, "bonded_neighbours_Å": {"Nb65": "F66 1.88", "F66": "Nb65 1.88"}, "bader_charges_e": {"Nb65": 0.68, "F66": -0.68}, "moments_muB": {"molecule": 4.0, "Nb65": 3.94}, "homo_lumo_gap_eV": {"r²SCAN+rVV10": 0.9}}]}, "structures": {"about": "Positions in Å of the reacting groups and the atoms that hold them, with the vacuum along +z. The minima and saddles are r²SCAN+rVV10's. The slab is periodic in its plane, so two bonded atoms may be printed a cell apart.", "the path's start": "Nb49 3.79 5.43 12.96; Nb52 4.85 2.66 12.99; Nb53 6.61 5.42 12.98; Nb57 -1.95 5.41 12.96; Nb60 -0.95 2.67 12.79; Nb61 0.94 5.41 12.80; Nb64 1.96 2.65 12.93; Nb65 0.09 3.97 14.69; F66 5.18 4.36 14.36", "the saddle": "Nb49 3.75 5.42 12.83; Nb52 4.83 2.63 12.97; Nb53 6.68 5.36 12.96; Nb57 -2.01 5.42 12.94; Nb60 -0.97 2.71 12.95; Nb61 0.89 5.44 12.95; Nb64 1.89 2.67 12.78; Nb65 2.61 4.07 14.71; F66 5.02 4.34 14.44", "the path's end": "Nb49 3.73 5.36 12.89; Nb52 4.80 2.63 13.02; Nb53 6.76 5.37 12.89; Nb57 -1.98 5.41 12.92; Nb60 -0.98 2.70 12.94; Nb61 0.88 5.43 12.94; Nb64 1.85 2.63 12.74; Nb65 2.40 3.89 14.74; F66 4.54 4.07 14.72"}, "run_times": ["search for an adatom's site with the learned potential PET-MAD and D3(BJ), 2 runs (66 atoms): 318 to 567 s each on 16 vCPUs (AMD EPYC).", "r²SCAN+rVV10 relaxation, with the learned potential PET-MAD choosing the steps, 3 runs (66 atoms): 277 to 341 s each on 16 vCPUs (AMD EPYC).", "r²SCAN+rVV10 single point, with a search for lower electronic states, 3 runs (66 atoms): 1,551 to 1,913 s each on 16 vCPUs (AMD EPYC).", "r²SCAN+rVV10 relaxations of a molecule in the DFT code, from several shapes and spins (2 atoms): 1,742 s on 8 vCPUs (AMD EPYC).", "search for the step's paths with the learned potential PET-MAD and D3(BJ) (66 atoms): 965 s on 16 vCPUs (AMD EPYC).", "starts for a second search with the learned potential PET-MAD and D3(BJ) (66 atoms): 291 s on 8 vCPUs (AMD EPYC).", "searches for saddles and their ends with a learned potential, and not DFT, 6 runs (66 atoms): 14 to 43 s each on one shared H100.", "single points on a second search's paths with the learned potential PET-MAD and D3(BJ) (66 atoms): 44 s on 4 vCPUs (AMD EPYC).", "r²SCAN+rVV10 relaxation, with the learned potential PET-MAD choosing the steps, 5 runs (64 to 66 atoms): 473 to 897 s each on 32 vCPUs (AMD EPYC, Intel Xeon).", "r²SCAN+rVV10 single point, with a search for lower electronic states, 8 runs (64 to 66 atoms): 291 to 978 s each on 32 vCPUs (AMD EPYC, Intel Xeon).", "r²SCAN+rVV10 search for saddles and their ends in the DFT code, with the learned potential PET-MAD choosing the steps (66 atoms): 11,775 s on 32 vCPUs (Intel Xeon).", "r²SCAN+rVV10 relaxation of a molecule in the DFT code, with the learned potential PET-MAD choosing the steps, 2 runs (2 atoms): 93 to 168 s each on 8 vCPUs (AMD EPYC).", "r²SCAN+rVV10 single point of a molecule in the DFT code, with a search for lower electronic states, 2 runs (2 atoms): 65 to 155 s each on 8 vCPUs (AMD EPYC).", "rev-vdW-DF2 single point of a molecule in the DFT code, with a search for lower electronic states (2 atoms): 81 s on 8 vCPUs (AMD EPYC).", "RPBE single point of a molecule in the DFT code, with a search for lower electronic states (2 atoms): 24 s on 8 vCPUs (AMD EPYC).", "rev-vdW-DF2 single point, with a search for lower electronic states (66 atoms): 191 s on 32 vCPUs (AMD EPYC).", "RPBE single point, with a search for lower electronic states (66 atoms): 160 s on 32 vCPUs (AMD EPYC).", "rev-vdW-DF2 single points on 3 structures in the DFT code, with a search for lower electronic states (66 atoms): 1,385 s on 32 vCPUs (Intel Xeon).", "RPBE single points on 3 structures in the DFT code, with a search for lower electronic states (66 atoms): 1,241 s on 32 vCPUs (AMD EPYC).", "r²SCAN+rVV10 force constants by finite differences in the DFT code (64 atoms): 1,194 s on 16 vCPUs (AMD EPYC).", "r²SCAN+rVV10 force constants by finite differences in the DFT code, 3 runs (66 atoms): 1,857 to 2,358 s each on 32 vCPUs (AMD EPYC).", "r²SCAN+rVV10 force constants by finite differences in the DFT code (2 atoms): 143 s on 8 vCPUs (AMD EPYC).", "rev-vdW-DF2 single point, with a search for lower electronic states (66 atoms): 591 s on 16 vCPUs (AMD EPYC).", "RPBE single point, with a search for lower electronic states (66 atoms): 491 s on 16 vCPUs (Intel Xeon).", "relaxations with a learned potential, and not DFT (66 atoms): 1 s on one shared H100.", "r²SCAN+rVV10 rough relaxation of a proposed saddle across its mode in the DFT code, with the learned potential PET-MAD choosing the steps, 2 runs (66 atoms): 488 to 597 s each on 32 vCPUs (Intel Xeon).", "r²SCAN+rVV10 rough relaxation of a proposed minimum in the DFT code, with the learned potential PET-MAD choosing the steps (66 atoms): 794 s on 32 vCPUs (AMD EPYC 9755)."]}